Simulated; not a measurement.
{"formula": "Sn2SeS", "space_group": "Pmn2_1", "property": "band gap", "method": {"name": "HSE06, without phonons or spin–orbit coupling, but for the values that name the coupling", "program": "dft", "known_error": "In our tests on 150 semiconductors to which it gave 1 to 4 eV, HSE06 missed the measured gap by 0.3 eV on average, and was up to about 1 eV too narrow in ionic ones."}, "notes": ["HSE06's band edges were sought on its k-mesh, at points where the ground state's bands lie at or near their edges, and where its own levels pointed to a narrower gap. So a place that symmetry doesn't fix is usually taken from those bands, and is only rough.", "The change that spin–orbit coupling makes to the gap is from HSE06 made self-consistent with it.", "Coordinates of k are in the reciprocal axes of the conventional cell."], "values": {"band_gap_eV": 1.04, "gap_type": "indirect", "valence_top_at": "near k = (0, 0.5, 0.44)", "conduction_bottom_at": "near k = (0.33, 0, 0)", "least_direct_gap_eV": 1.39, "least_direct_gap_at": "near k = (0.31, 0, 0)", "band_gap_with_spin_orbit_eV": 1.01, "least_direct_gap_with_spin_orbit_eV": 1.35}, "structure": {"cell": {"a": 4.038, "b": 11.342, "c": 4.524}, "sites": [["Sn", "2a", 0, 0.1278, 0], ["Sn", "2a", 0, 0.6364, 0.2549], ["Se", "2a", 0, 0.3952, 0.349], ["S", "2a", 0, 0.9019, 0.8756]], "relaxed_in": "r²SCAN+rVV10", "starting_structure": "a calculated one from the Open Quantum Materials Database"}, "ground_state": {"method": "r²SCAN+rVV10", "program": "dft", "energy_above_hull_meV_per_atom": 5, "band_gap_eV": 0.86, "band_gap_with_spin_orbit_eV": 0.83, "magnetic_order": "none"}, "run_times": {"this_property": ["HSE06 single point with band energies, 2 runs (8 atoms): 14 s (18 k-points, bands at 2 k-points) and 50 s (72 k-points, bands at 9 k-points) on 16 vCPUs (AMD EPYC).", "HSE06+SOC single point with band energies (8 atoms, 18 k-points, bands at 2 k-points): 86 s on 16 vCPUs (AMD EPYC).", "Together these used 40 vCPU-minutes."]}}